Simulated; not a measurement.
{"fragment": "H", "formula": "H", "face": "Ni(111)", "about": "Part of a network of reactions for the thermal atomic layer deposition of Ni on itself. The slab was cut from the crystal at rev-vdW-DF2's lattice (a = 3.497 Å), and is 6.1 Å thick, with its lowest 50% of atoms held. It's a magnet in rev-vdW-DF2, with up to 0.7 μB on an atom, and the learned potentials that proposed its structures take no spin. In rev-vdW-DF2's tests of this slab with Cl, CO and an adatom, a finer k-mesh than the energies' moved an energy of adsorption by up to 0.01 eV (0.8%), a wider cell (where the site was the same) by 0.007 eV (0.4%), and more held layers by 0.01 eV (0.6%), where the percentages are of those energies' mean size. r²SCAN+rVV10 makes the clean slab a stronger magnet than rev-vdW-DF2 does (0.81 μB an atom against 0.65), and can stand apart on it: counted from CH₄ and H₂, it puts a C atom 0.48 eV higher, against at most 0.13 on the pure metals without spin.", "method": "Plane-wave PAW DFT. rev-vdW-DF2 made the structures and vibrations, from starts that learned potentials proposed, and r²SCAN+rVV10, optB88-vdW and RPBE are single points on those structures. optB88-vdW is close kin to rev-vdW-DF2, so their agreement shows little, and RPBE has no dispersion, so it binds large fragments too weakly. A star marks what is adsorbed. Each fragment is alone in its cell on a clean face, where a film that grows is crowded and rough. Energies are electronic, with no zero-point energy unless they say so. The slab is Ni64, with its lowest 32 atoms held, in a cell of 0.85 nm² by 20 Å, with a dipole correction. Its k-mesh is 2×2 shifted for structures and 3×3 shifted for energies, which are extrapolated from a Gaussian smearing of 0.2 eV. Each energy had a search for lower electronic states. rev-vdW-DF2's also tested for a magnet, and the other methods have spin only where it found one. Free molecules and solids were relaxed in rev-vdW-DF2 too, in cells and meshes of their own, and each method has one cutoff for them and the slab. Atoms count as bonded within 1.22 times the sum of their covalent radii plus 0.1 Å, and hollows of different stacking aren't told apart. Wavenumbers are with the slab held still, so by the reduced mass the stretch of a bond to one of its atoms is too low, by up to about half where that atom is much the lighter.", "search": "The learned potential PET-MAD relaxed 32 starts, which were made by docking it at random sites. Another learned potential relaxed 48 more starts. DFT relaxed 2 of the proposed structures.", "known_errors": ["Against 9 binding energies of H, O and small molecules on Ru, Rh and Ir, derived from measurements, the mean absolute error was 0.33 eV (29% of the mean size) in rev-vdW-DF2, 0.49 (43%) in r²SCAN+rVV10, 0.33 (29%) in optB88-vdW and 0.29 (25%) in RPBE. In rev-vdW-DF2, all of them were too strong. RPBE's error is mostly that of NH₃ and two alkanes, which it binds too weakly or not at all. In rev-vdW-DF2, 7 differences between them of over 0.2 eV (0.61 on average) were 25% off, and 100% had the right sign. So rev-vdW-DF2 missed our pass mark (0.2 eV and 25%, with differences under 50% off and 85% right in sign). Trends between faces are barely tested. No measured case had a halogen, a precursor or a large ligand, or was on Mo or a compound.", "A random 75 early fragments were searched again, about three times as hard and from another seed. In rev-vdW-DF2 that found a state over 0.1 eV lower (3% of a mean formation energy) in 6 of them, by at most 0.8 eV. The larger ones among them had had about 50 to 65 starts on PET-MAD, where later ones have 112."], "formation_energy_eV": {"reaction": "0.5 H2(g) → H*", "rev-vdW-DF2": -0.54, "r²SCAN+rVV10": -0.6, "optB88-vdW": -0.49, "RPBE": -0.38, "range": "0.22 eV, 44% of their mean size (0.11 eV without RPBE)", "signs": "agree"}, "in_rev-vdW-DF2": {"bonded": "H to 3 Ni", "bonds_to_the_slab_Å": {"H1–Ni(s)": [1.7, 1.7, 1.71]}, "bader_charge_e": -0.24, "work_function_eV": {"clean": 5.33, "with_it": 5.34}, "d_band_centre_of_the_bonded_atoms_when_clean_eV": -1.46, "moment_of_the_cell_μB": {"clean": 41.45, "with_it": 40.97}, "largest_move_of_a_slab_atom_Å": 0.03, "wavenumbers_cm-1": "852 863 1125", "poses_and_their_eV_above_it_on_the_structures_mesh": [["H to 3 Ni", 0.0], ["H to 3 Ni", 0.02]], "structure_Å": "H1 0.00 0.00 0.94; Ni(s) 0.00 -1.44 0.03; Ni(s) -1.25 0.72 0.03; Ni(s) 1.25 0.72 0.03"}, "run_times": ["a search for a fragment's poses with the learned potential PET-MAD (65 atoms): 44 s on 16 vCPUs (AMD EPYC).", "relaxations with a learned potential, and not DFT (65 atoms): 4 s on one shared H100.", "rev-vdW-DF2 relaxation of a slab, 3 runs (64 to 65 atoms): 78 to 172 s each on 16 vCPUs (AMD EPYC, Intel Xeon).", "rev-vdW-DF2 single point on a slab, with a search for lower electronic states, 3 runs (64 to 65 atoms): 79 to 169 s each on 16 vCPUs (AMD EPYC).", "r²SCAN+rVV10 single point on a slab, with a search for lower electronic states, 2 runs (64 to 65 atoms): 303 to 346 s each on 16 vCPUs (AMD EPYC).", "optB88-vdW single point on a slab, with a search for lower electronic states, 2 runs (64 to 65 atoms): 134 to 140 s each on 16 vCPUs (AMD EPYC).", "RPBE single point on a slab, with a search for lower electronic states, 2 runs (64 to 65 atoms): 141 to 226 s each on 16 vCPUs (Intel Xeon).", "rev-vdW-DF2 force constants of an adsorbate by finite differences in the DFT code (65 atoms): 163 s on 16 vCPUs (Intel Xeon)."]}